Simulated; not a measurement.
{"film": "NiSi2", "face": "NiSi₂(111)", "precursor": "Ni(PF3)4", "co_reactants": ["SiH4"], "about": "A calculated cycle of thermal atomic layer deposition (ALD), in growth on one face of the film itself, so it says nothing of nucleation on another material. Its values are calculated, and use a measurement only where they say so. The precursor and the process may never have been tried, and volatility wasn't calculated. * marks an adsorbed species, (g) a gas and (s) a solid. Formulas show which atoms are joined, and no multiple bonds.", "caveat": "In rev-vdW-DF2's tests of this slab with Cl, CO and an adatom, a finer k-mesh than the energies' moved an energy of adsorption by up to 0.02 eV (2.5%), a wider cell (where the site was the same) by 0.009 eV (1.1%), and more held layers by 0.01 eV (1.2%), where the percentages are of those energies' mean size.", "series": ["Thermal ALD on NiSi₂(111) with SiH4, in which the metal's precursor changes", "Thermal ALD on NiSi₂(111) from Ni(PF3)4, in which the co-reactant changes", "Thermal ALD from Ni(PF3)4 and SiH4, in which the film or its face changes"], "conditions": "Ni(PF3)4 at 10 Pa for 2 s, then SiH4 at 100 Pa for 10 s, each followed by 5 s in vacuum.", "method": {"slab": "The slab was cut from the crystal at rev-vdW-DF2's lattice (a = 5.437 Å), and is 10.9 Å thick, with its lowest 50% of atoms held and Si outermost. In rev-vdW-DF2 it had the lowest surface energy of 18 endings of 9 low-index faces that aren't polar, each in its smallest cell, at chemical potentials midway between those of the film's equilibria with its two neighbouring solids.", "dft": "Plane-wave PAW DFT in our DFT code. Each adsorbed fragment and each step was calculated alone on a slab about 11 to 14 Å wide. Learned potentials proposed poses and paths, and rev-vdW-DF2 gave the structures and the adsorbates' harmonic vibrations. r²SCAN+rVV10, optB88-vdW and RPBE are single points on those. optB88-vdW is close kin to rev-vdW-DF2, so their agreement shows little. RPBE has no dispersion, and can leave a molecule unbound on those structures, which acts as a false barrier to its landing, so its kinetics means little for bulky precursors.", "network": "The steps were listed by rule: the loss of each ligand, the scissions of small fragments, chosen transfers of H and of ligands, and the ways to volatile products. A step outside that list may be faster. A metal complex or silane that any of our cycles doses is taken only in the pose in which it lands, even where a step makes it on the face. Some have a form that is lower by 0.2 to about 2 eV, so such a step can be far too slow.", "rates": "Harmonic transition-state theory, on the adsorbates' own modes less a saddle's lowest, with those under 50 cm⁻¹ raised to that, and ideal gases with their full entropy. There's no tunnelling, and equivalent paths count once. Diffusion and a molecule's landing in its adsorbed state are assumed to have no barrier. An atom joins or leaves a solid, with no barrier, as a bare adatom. On a flat face a lone one usually lies well above the solid, so the last ligand may leave more easily at a real step or island. A metal atom can also do so with one of the face's O, as at a kink, and in a further run with one halogen. Either can give etching, which may or may not be real. Where DFT's layers of a compound film's own elements, or of Al or Zn, gather into islands, atoms also pass straight between those and the solids, which can speed etching as well as growth, though a step's values are a lone adatom's. Other atoms first have to leave theirs.", "simulation": "Our own mean-field rate equations, with 15 sites a nm² and nothing fitted to measurements, ran from the clean face for up to 100 cycles. Residues can go on building up for thousands, so even a growth that isn't marked as still changing may later fall, or stop. By-products never return, one with a metal, Si or B but no C or H leaves no faster than its vapour pressure in that functional allows (where it isn't also a reactant, and the calculated solids and 100 Pa of O2 can make it up; RPBE's is often many powers of ten above the others', and can give false etching), and the face keeps its structure. In a cycle, residues stay on top and block the face, and a solid that their chemical potentials favour is only noted. The precursor was also run by itself, on the steps that all its cycles on this face share, and once more with its metal's carbides, nitrides, oxides and phosphides free to grow and one atomic layer of the film within reach. Any carbon of its own can also become graphite, with no barrier, in a third such run, and in no other. In those three its own O, and its N except on a nitride, are crowded as its other fragments are. No other solid has a surface of its own, so the model can miss the growth of an oxide that ends a real window. The cycles ended sooner only where they repeated exactly, or were very slow to integrate. Any others are marked as still changing if their deposit varied by over 5% plus 0.005 atoms a nm² in the last 30, unless they swing. A swing's mean can depend on the time steps. The metal and each calculated compound of the film's two elements can grow, with no barrier to nucleation or to mixing, though a bare metal atom reaches a compound only through its pure solid, and one atomic layer of the earlier film can react in each cycle, or in the whole of a reactant's run by itself. Many windows rest on that depth. Si or B that nothing takes up stays adsorbed, so its dose limits itself by assumption. Bare foreign adatoms that are under 1e-20 a site name no solid, unless the face also holds islands of them, or bare carbon chains.", "crowding": "A fragment's binding weakens as in DFT's layers of it, or of one with the same two or more atoms other than H, and steeply beyond the densest, which a small cell can make too sharp for a large ligand. Any other, and NH3, is raised by the layer's spreading pressure times its van der Waals footprint, and if it's volatile by at most its binding. Any attraction in DFT's layers is left out, unless single atoms gather into islands. A gas with a calculated vapour pressure counts as volatile above 1e-4 Pa, a sharp switch that can itself start or stop the growth. Only this cycle's own layers lend their curves, so another cycle on this face may crowd the same fragment differently. A molecule that may lie on top of the layer takes almost no room, so one that evaporates slowly can pile up past a layer. A metal complex's saddle is raised as its reactants are, and any other by the mean of its two sides. There are no hydrogen bonds between unlike species, so NH3 and H2O are hindered too much. In 5678 of our rev-vdW-DF2 calculations of a fragment or a saddle in a layer of another, made after this rule was chosen, the mean rise was 0.52 eV, and 0.80 eV by this rule, whose mean error was 0.50 eV (77% of the rises' mean size). 40% of those layers were of O, CO, Cl or F, and 75% on pure metals. A full layer can jam, since a step's products need their whole size in it, which can give a false lack of growth. Growth can be very sensitive to those sizes: making one residue 7% smaller cut one cycle's a hundredfold, and giving fragments that differ only in H their own sizes, in place of one, moved some onsets by over 200 K, in several functionals alike. The model also assumes that H crowds only H, that bare metal atoms crowd only each other, that a co-reactant's own O, N, halogen, Si, B, Al or Zn species crowd only each other (but for O beside a halide or oxide precursor), and that all the rest crowd each other. In DFT's layers those groups do crowd each other. The assumption stands in for a real layer's defects and for reactions on top of it, so the groups' amounts can add up to more than a real face holds. One further run has a single group."}, "checks_against_measurements": ["This model missed our pass mark against published processes (70% of each outcome right, and temperatures within 50 K, better than guessing their median and 75% in order). So did an earlier version, whose cases guided its changes. It ran at its own doses, on flat faces, and is fitted to no case, but wasn't built blind to any. Growth counted, self-limited or not, at any temperature that the paper tried, unless one foreign solid stayed favoured. The figures are rev-vdW-DF2's. Its new cases are too few for a pass. Of 6 processes that grew the metal, it grew it in 3, but all of those are just old cases with one more dose. In 6 that grew an oxide or a nitride, it grew no metal, but nothing else either. For 7 precursors, its temperatures of decomposition were a mean 219 K from the published ones (42% of the absolute temperature; +162 K with its sign), or 120 K (23%; +40 K) if their carbon can become graphite, against 85 K for guessing their median. Many of the published ones are only upper bounds, and one is disputed. On the old cases, which are no test of the changes, it grew the metal in 19 of the 24 that did (RPBE in 4, and rev-vdW-DF2 in 2 if every adsorbate crowds every other), and wrongly in 3 of the 11 that didn't. It was off by 78 K (16%; +58 K) in 18 lowest reported temperatures of growth, against 47 K for guessing, and by 267 K (50%; +255 K) in 8 of decomposition, or 126 K (24%; +37 K) with graphite, against 86 K. Temperatures outside 50 to 650 °C count as those ends, and without graphite 9 of the 15 precursors didn't decompose below 650 °C. Most of the processes that grew the metal burn the ligands of Ru, Rh or Ir, and none confirms the model's growth from a chloride, or of a silicide or an aluminide.", "Against the tabulated enthalpies of 26 whole reactions of 12 precursors (halides, carbonyls and RuO₄), for each molecule of precursor, the mean absolute error was 1.57 eV (47% of the mean size) in rev-vdW-DF2, 1.59 (47%) in r²SCAN+rVV10, 1.94 (57%) in optB88-vdW and 1.76 (52%) in RPBE. Every one was too far uphill in every method, so the methods' spread doesn't show this error. VASP repeated three of them in all but RPBE, and was a further 0.05 to 0.36 eV uphill (2% to 13% of the error). In rev-vdW-DF2, 93 differences between them of over 0.3 eV (5.1 on average) were 15% off, and 95% had the right sign. So rev-vdW-DF2 missed our pass mark (0.5 eV and 15%). For 3 that burn two precursors' ligands, the mean absolute error was 5.53 eV (8.9% of the mean size) in rev-vdW-DF2, 4.46 (7.1%) in r²SCAN+rVV10, 5.67 (9.1%) in optB88-vdW and 4.88 (7.8%) in RPBE. So rev-vdW-DF2 missed our pass mark (the same).", "Against 15 barriers of small molecules on Ru, Rh, Ir and NiAl, derived from measurements (three are those of functionals that match molecular beams, one of them RPBE), the mean absolute error was 0.41 eV (46% of the mean size) in rev-vdW-DF2, 0.50 (55%) in r²SCAN+rVV10, 0.35 (39%) in optB88-vdW and 0.16 (18%) in RPBE. On average rev-vdW-DF2 put the 7 from the gas 0.56 eV (77%) too low, the 5 splittings on the surface 0.29 eV (31%) too low and the 3 recombinations 0.28 eV (22%) too high. In rev-vdW-DF2, 29 differences between them of over 0.2 eV (0.87 on average) were 58% off, and 86% had the right sign. So rev-vdW-DF2 missed our pass mark (0.2 eV and 25%, with differences under 50% off and 85% right in sign). RPBE met it. Trends between faces are barely tested. No measured case had a halogen, a precursor or a large ligand, or was on Mo or a silicide.", "Against 9 binding energies of H, O and small molecules on Ru, Rh and Ir, derived from measurements, the mean absolute error was 0.33 eV (29% of the mean size) in rev-vdW-DF2, 0.49 (43%) in r²SCAN+rVV10, 0.33 (29%) in optB88-vdW and 0.29 (25%) in RPBE. In rev-vdW-DF2, all of them were too strong. RPBE's error is mostly that of NH₃ and two alkanes, which it binds too weakly or not at all. In rev-vdW-DF2, 7 differences between them of over 0.2 eV (0.61 on average) were 25% off, and 100% had the right sign. So rev-vdW-DF2 missed our pass mark (0.2 eV and 25%, with differences under 50% off and 85% right in sign). Trends between faces are barely tested. No measured case had a halogen, a precursor or a large ligand, or was on Mo or a compound."], "this_network": {"fragments": 32, "steps": {"with a saddle": 31, "with no saddle on their lowest proposed path": 1, "with an estimated top": 1, "dropped, since a fragment of theirs falls apart by itself": 1}, "layers": 9}, "how_steps_are_given": "Each functional's list is the reaction energy and the barrier (electronic, in eV), and log10 of the rate constant per second at 200, 300 and 400 °C. All are for the bare face, and count from reactants that lie apart, so crowding changes them. A rate is the constant times each reactant's coverage, and a landing's is for one site at its dose's pressure. The bonds and the prefactor are rev-vdW-DF2's, and the prefactor goes with the electronic barrier at 300 °C. The lists of fastest steps rank only scissions, chosen transfers and desorption, and not additions or most other reverse steps, which may be faster.", "cycle": {"simulation": "rev-vdW-DF2's at 400 °C", "outcome": "no growth of NiSi2", "route": "A closed route for one unit of film, which doesn't run at any useful rate. It's pieced together from the commonest steps in any of that simulation's cycles, with a preference for taking up a co-reactant and for ordinary by-products.", "net": {"reaction": "Ni(PF3)4(g) + 2 SiH4(g) → NiSi2(s) + 4 PF3(g) + 4 H2(g)", "electronic energy, and free energy at 200, 300 and 400 °C with each gas at 1 bar, in eV": {"rev-vdW-DF2": [0.47, -3.13, -3.8, -4.47], "r²SCAN+rVV10": [1.21, -2.39, -3.06, -3.73], "optB88-vdW": [0.78, -2.82, -3.49, -4.17], "RPBE": [0.5, -3.1, -3.78, -4.45]}, "agreement": "The functionals agree on the sign at 300 °C, where they differ by up to 0.74 eV, or 21% of its mean size.", "by_other_methods": {"about": "Enthalpy at 298 K, partly from measurement. The gases and the solid's free atoms are in each method, in Gaussians, with rev-vdW-DF2's vibrations. The atoms condense by their elements' measured enthalpies of sublimation (CRC Handbook, 2000), and a compound forms from its elements in rev-vdW-DF2. It has no spin–orbit coupling, whose lowering of a heavy atom would put deposition further downhill. No rate or simulation uses it. Against the tabulated enthalpies of 12 reductions of gaseous halides and oxides by H₂, the mean absolute error was 0.46 eV (20% of the mean size) in ωB97M-V, 0.55 (23%) in ωB97M(2) and 0.35 (15%) in CCSD(T). So ωB97M-V missed our pass mark (0.5 eV and 15%). On the 26 reactions by which the slabs' methods were checked, the mean absolute error was 0.72 eV (21% of the mean size) in ωB97M-V, 0.85 (25%) in ωB97M(2) and 0.32 (9.4%) in CCSD(T). On the 3 that burn ligands, the mean absolute error was 1.68 eV (2.7% of the mean size) in ωB97M-V, 1.68 (2.7%) in ωB97M(2) and 0.32 (2.1%) in CCSD(T) (on the 1 that gave a value). No scored case had Rh or Ir. The double hybrid ωB97M(2) can break down on Ni and Co complexes: it gives 4.0 eV for Ni(CO)4 → Ni + 4 CO, over twice CCSD(T)'s 1.9. No scored case had Co.", "enthalpy_at_25_°C_eV": {"CCSD(T)": 0.24, "ωB97M-V": -0.34, "ωB97M(2)": 2.32}}}, "doses": [{"dose": "Ni(PF3)4", "sum": "Ni(PF3)4(g) + 2 Si* → NiSi2(s) + 4 PF3(g)", "steps": [{"step": "Ni(PF3)4(g) → Ni(PF3)4*", "rev-vdW-DF2": [-0.49, 0.0, 3.6, 3.5, 3.0], "r²SCAN+rVV10": [-0.58, 0.0, 3.6, 3.6, 3.5], "optB88-vdW": [-0.68, 0.0, 3.6, 3.6, 3.5], "RPBE": [0.24, 0.24, -3.7, -3.0, -2.4]}, {"step": "Ni(PF3)4* → Ni(PF3)3* + PF3*", "note": "Its top isn't a converged saddle, but is held where a learned potential's was.", "rev-vdW-DF2": [-0.12, 1.3, -0.7, 1.7, 3.4], "r²SCAN+rVV10": [0.0, 1.5, -2.8, 0.0, 1.9], "optB88-vdW": [-0.1, 1.22, 0.2, 2.5, 4.0], "RPBE": [0.61, 1.7, -4.9, -1.8, 0.4], "log10_prefactor": 13.2}, {"step": "Ni(PF3)3* → Ni(PF3)2* + PF3*", "rev-vdW-DF2": [-0.01, 0.12, 11.3, 11.5, 11.7], "r²SCAN+rVV10": [0.16, 0.16, 11.2, 11.4, 11.6], "optB88-vdW": [-0.01, 0.11, 11.4, 11.6, 11.8], "RPBE": [-0.19, 0.19, 10.6, 10.9, 11.1], "bonds_at_the_saddle": "Ni–P 2.72 Å", "log10_prefactor": 12.6}, {"step": "Ni(PF3)2* → Ni(PF3)* + PF3*", "rev-vdW-DF2": [-0.03, 0.96, 2.5, 4.3, 5.5], "r²SCAN+rVV10": [0.11, 0.94, 2.7, 4.4, 5.6], "optB88-vdW": [0.02, 1.04, 1.6, 3.6, 4.9], "RPBE": [-0.13, 1.06, 1.5, 3.4, 4.8], "bonds_at_the_saddle": "Ni–P 2.41 Å", "log10_prefactor": 12.7}, {"step": "Ni(PF3)* → Ni* + PF3*", "rev-vdW-DF2": [1.06, 1.18, 1.4, 3.5, 5.1], "r²SCAN+rVV10": [1.3, 1.42, -1.2, 1.4, 3.3], "optB88-vdW": [1.0, 1.12, 2.0, 4.1, 5.5], "RPBE": [1.09, 1.09, 2.6, 4.7, 6.1], "bonds_at_the_saddle": "Ni–P 3.63 Å", "log10_prefactor": 13.9}, {"step": "PF3* → PF3(g)", "times": "4", "rev-vdW-DF2": [0.3, 0.3, 12.9, 13.1, 13.1], "r²SCAN+rVV10": [0.34, 0.34, 12.5, 12.9, 13.1], "optB88-vdW": [0.36, 0.36, 12.3, 12.7, 13.0], "RPBE": [-0.14, 0.0, 13.0, 13.1, 13.1], "log10_prefactor": 15.8}, {"step": "Ni* → Ni(s)", "reaction_energy_eV": {"rev-vdW-DF2": 0.28, "r²SCAN+rVV10": 0.28, "optB88-vdW": 0.23, "RPBE": 0.4}}, {"step": "Ni(s) + Si* → NiSi(s)", "reaction_energy_eV": {"rev-vdW-DF2": -1.08, "r²SCAN+rVV10": -1.17, "optB88-vdW": -0.95, "RPBE": -0.95}}, {"step": "NiSi(s) + Si* → NiSi2(s)", "reaction_energy_eV": {"rev-vdW-DF2": -0.1, "r²SCAN+rVV10": -0.3, "optB88-vdW": 0.01, "RPBE": -0.04}}]}, {"dose": "SiH4", "sum": "2 SiH4(g) → 4 H2(g) + 2 Si*", "steps": [{"step": "SiH4(g) → SiH4*", "times": "2", "rev-vdW-DF2": [-0.21, 0.0, 5.2, 5.1, 5.1], "r²SCAN+rVV10": [-0.2, 0.0, 5.2, 5.1, 5.1], "optB88-vdW": [-0.26, 0.0, 5.2, 5.1, 5.1], "RPBE": [0.09, 0.09, 3.0, 3.4, 3.7]}, {"step": "SiH4* → SiH3* + H*", "times": "2", "rev-vdW-DF2": [-0.73, 0.81, 3.7, 5.1, 6.1], "r²SCAN+rVV10": [-0.96, 0.76, 4.3, 5.5, 6.5], "optB88-vdW": [-0.71, 0.89, 2.9, 4.5, 5.5], "RPBE": [-0.6, 0.96, 2.2, 3.8, 5.0], "bonds_at_the_saddle": "Si–H 1.74 Å", "log10_prefactor": 12.3}, {"step": "SiH3* → SiH2* + H*", "times": "2", "rev-vdW-DF2": [0.04, 0.74, 4.7, 6.0, 6.9], "r²SCAN+rVV10": [-0.04, 0.82, 3.8, 5.2, 6.3], "optB88-vdW": [0.12, 0.84, 3.6, 5.1, 6.1], "RPBE": [0.11, 0.83, 3.7, 5.1, 6.2], "bonds_at_the_saddle": "Si–H 1.59 Å", "log10_prefactor": 12.5}, {"step": "SiH2* → SiH* + H*", "times": "2", "rev-vdW-DF2": [-0.1, 0.39, 9.5, 10.1, 10.5], "r²SCAN+rVV10": [-0.14, 0.42, 9.1, 9.8, 10.3], "optB88-vdW": [-0.12, 0.42, 9.2, 9.9, 10.3], "RPBE": [-0.13, 0.37, 9.7, 10.3, 10.7], "bonds_at_the_saddle": "Si–H 1.98 Å", "log10_prefactor": 13.5}, {"step": "SiH* → Si* + H*", "times": "2", "note": "Its lowest proposed path only rose, with no saddle, so the barrier is a lower bound for that path.", "rev-vdW-DF2": [-0.28, 0.14, 11.8, 12.0, 12.2], "r²SCAN+rVV10": [-0.3, 0.19, 11.3, 11.6, 11.8], "optB88-vdW": [-0.32, 0.14, 11.8, 12.0, 12.2], "RPBE": [-0.33, 0.14, 11.8, 12.0, 12.1], "log10_prefactor": 13.2}, {"step": "2 H* → H2*", "times": "4", "rev-vdW-DF2": [0.52, 1.32, 0.0, 2.3, 3.9], "r²SCAN+rVV10": [0.79, 1.58, -2.8, 0.0, 1.9], "optB88-vdW": [0.54, 1.36, -0.5, 1.9, 3.5], "RPBE": [0.45, 1.36, -0.5, 1.9, 3.5], "bonds_at_the_saddle": "H–H 1.08 Å", "log10_prefactor": 13.9}, {"step": "H2* → H2(g)", "times": "4", "rev-vdW-DF2": [0.05, 0.05, 11.3, 11.2, 11.1], "r²SCAN+rVV10": [0.04, 0.04, 11.4, 11.3, 11.2], "optB88-vdW": [0.06, 0.06, 11.1, 11.1, 11.0], "RPBE": [-0.02, 0.0, 12.0, 11.8, 11.6], "log10_prefactor": 11.6}]}]}, "competing_reactions": {"fastest_steps_of_each_reactant_and_ligand": {"Ni(PF3)4*": [{"step": "Ni(PF3)4* → Ni(PF3)4(g)", "rev-vdW-DF2": [0.49, 0.49, 12.5, 13.1, 13.1], "r²SCAN+rVV10": [0.58, 0.58, 11.6, 12.4, 13.0], "optB88-vdW": [0.68, 0.68, 10.4, 11.5, 12.2], "RPBE": [-0.24, 0.0, 13.0, 13.1, 13.1], "log10_prefactor": 17.4}, {"step": "Ni(PF3)4* → Ni(PF3)3* + PF3*", "values": "as above"}], "SiH4*": [{"step": "SiH4* → SiH4(g)", "rev-vdW-DF2": [0.21, 0.21, 12.0, 12.1, 12.2], "r²SCAN+rVV10": [0.2, 0.2, 12.0, 12.2, 12.3], "optB88-vdW": [0.26, 0.26, 11.4, 11.7, 11.9], "RPBE": [-0.09, 0.0, 13.0, 13.1, 13.1], "log10_prefactor": 14.0}, {"step": "SiH4* → SiH3* + H*", "values": "as above"}], "PF3*": [{"step": "PF3* → PF3(g)", "values": "as above"}, {"step": "PF3* → PF2* + F*", "rev-vdW-DF2": [-0.93, 0.73, 4.8, 6.1, 7.1], "r²SCAN+rVV10": [-1.08, 0.81, 3.9, 5.4, 6.5], "optB88-vdW": [-0.98, 0.77, 4.4, 5.8, 6.8], "RPBE": [-0.94, 0.86, 3.4, 4.9, 6.1], "bonds_at_the_saddle": "P–F 1.94 Å", "log10_prefactor": 12.5}]}, "the_precursor_alone": {"about": "One dose and purge of the precursor on the clean face at 400 °C, in rev-vdW-DF2's simulation.", "gases_given_off_less_taken_up_per_nm2": {}, "left_on_each_nm2": {"Si*": 1.6}}, "by_thermodynamics": {"about": "Each reactant's most favourable overall reaction by itself or with the film, whatever its rate, among the calculated solids and this network's gases, by rev-vdW-DF2's free energy at 300 °C.", "Ni(PF3)4": {"reaction": "8 NiSi2(s) + Ni(PF3)4(g) → 9 NiSi(s) + 4 SiP(s) + 3 SiF4(g)", "electronic energy, and free energy at 200, 300 and 400 °C with each gas at 1 bar, in eV": {"rev-vdW-DF2": [-10.32, -11.58, -11.81, -12.04], "r²SCAN+rVV10": [-9.83, -11.09, -11.32, -11.55], "optB88-vdW": [-11.24, -12.51, -12.74, -12.97], "RPBE": [-9.81, -11.08, -11.31, -11.54]}, "agreement": "The functionals agree on the sign at 300 °C, where they differ by up to 1.43 eV, or 12% of its mean size."}, "SiH4": {"reaction": "SiH4(g) → Si(s) + 2 H2(g)", "electronic energy, and free energy at 200, 300 and 400 °C with each gas at 1 bar, in eV": {"rev-vdW-DF2": [-0.24, -0.74, -0.84, -0.94], "r²SCAN+rVV10": [-0.18, -0.69, -0.78, -0.88], "optB88-vdW": [-0.2, -0.7, -0.8, -0.9], "RPBE": [0.0, -0.51, -0.6, -0.7]}, "agreement": "The functionals agree on the sign at 300 °C, where they differ by up to 0.24 eV, or 32% of its mean size."}}, "decomposition_in_the_gas": {"method": "Single points in Gaussian bases in our DFT code, on PBE0-D3(BJ) structures, for the single steps that a search with the learned potential OrbMol-v2 found likeliest. Saddles have transition-state theory's rates, and bonds that break without one a ceiling, from rejoining at every collision. The rates are for 10 Pa of the vapour in 100 Pa of N2, and are forward ones alone, so less is lost where the products rejoin. Surfaces, chains and routes of several steps aren't counted, and can be far faster. Against 5 measured rates of silanes' and aluminium alkyls' eliminations at high pressure, the rates were off by a mean factor of 18.1 in ωB97M-V, 19.8 in PBE0-D3(BJ) and 86.0 in r²SCAN-D4. As free-energy barriers, in ωB97M-V, 8 differences between them of over 0.2 eV (0.68 on average) were 29% off, and 100% had the right sign. So ωB97M-V missed our pass mark (tenfold, with differences under 50% off and 85% right in sign). No transition metal's rate was checked, nor the slowing at low pressure. These rates aren't in the simulation.", "Ni(PF3)4": {"fastest_at_400_°C": "Ni(PF3)4 → Ni(PF3)3 + PF3", "log10 of a ceiling on the calculated channels' forward rate per second at 200, 300 and 400 °C": {"ωB97M-V": [4.4, 6.3, 6.7], "PBE0-D3(BJ)": [3.4, 6.0, 6.6], "r²SCAN-D4": [0.8, 4.1, 6.1], "ωB97M(2)": [-0.8, 2.8, 5.3], "CCSD(T)": [2.4, 5.4, 6.5]}}, "SiH4": {"fastest_at_400_°C": "SiH4 → SiH2 + H2", "doubts": ["This molecule is one of the check's. At 837 °C and high pressure, ωB97M-V's rate for single molecules is 7.4 times too slow."], "log10 of the calculated channels' forward rate per second at 200, 300 and 400 °C": {"ωB97M-V": [-13.9, -9.4, -6.3], "PBE0-D3(BJ)": [-14.8, -10.2, -6.9], "r²SCAN-D4": [-15.2, -10.5, -7.2], "ωB97M(2)": [-14.9, -10.2, -7.0], "CCSD(T)": [-14.4, -9.8, -6.7]}}}}, "simulated_growth": {"about": "Simulated every 25 °C. Growth is the metal's atoms a nm² in the last cycle, and counts from 0.15. It's unlimited, as in chemical vapour deposition, if it's over 30 or if a dose of the precursor by itself still deposits over a quarter as much after 200 to 1,900 s of it, on the shared steps, which lack any traps or routes that this cycle's add. That deposit may then still be changing, by tenfold or more. What one reactant deposits otherwise is named at about that share, and etching is a net loss of the metal. Such rates assume an endless supply of gas. Self-limited growth needn't be saturated, since the cycle may clear the residues that stop a reactant by itself. A window is where growth is self-limited, the metal's share of the deposit is within 9 at.% of the film's, the precursor doesn't go on depositing with its residues, and no foreign solid is named. One is named only if it's favoured at the end of every dose (in unlimited growth, of the precursor's), among the elements and the incomplete set of compounds, nearly all binary, that were calculated. The face also has to hold over one atom a nm² of each of its foreign elements, even if only in whole ligands, so a solid may be favoured within a window too. Of several, the one that gains most for each of its atoms is named, though another may be more stable. All four functionals put every checked deposition from a halide, a carbonyl or RuO4 too far uphill, by about half of its enthalpy's mean size, so a lack of growth, or etching, may be false even where they agree.", "rev-vdW-DF2": {"outcomes": {"50 to 650 °C": "no growth of NiSi2"}, "°C": [100, 150, 200, 250, 300, 350, 400], "Ni in a cycle": [0, 0, 0, 0, 0, 0, 0], "Si in a cycle": [0, 0, 0, 0, 0, 0, 0], "Ni from the precursor alone": [0, 0, 0, 0, 0, 0, 0], "still_changing_in_the_last_cycle": "150 °C", "at_400_°C_where_the_cycles_give_no_growth": {"left_on_each_nm2": {"Si*": 16}, "most_limiting_step": "Ni(PF3)4* → Ni(PF3)3* + PF3*, in the dose and purge of Ni(PF3)4. Its barrier on the bare face is 1.30 eV. Made ten times faster both ways, it raises the growth a few cycles later from 5.6e-06 to 5.6e-05, the most of 10 tried that pile up no residue. Over the last 20 of 200 more cycles the mean growth is 5.6e-05 with that haste, and 5.6e-06 without."}}, "r²SCAN+rVV10": {"outcomes": {"50 to 650 °C": "no growth of NiSi2"}, "°C": [100, 150, 200, 250, 300, 350, 400], "Ni in a cycle": [0, 0, 0, 0, 0, 0, 0], "Si in a cycle": [0, 0, 0, 0, 0, 0, 0], "Ni from the precursor alone": [0, 0, 0, 0, 0, 0, 0], "at_400_°C_where_the_cycles_give_no_growth": {"left_on_each_nm2": {"Si*": 16}, "most_limiting_step": "Ni(PF3)4* → Ni(PF3)3* + PF3*, in the dose and purge of Ni(PF3)4. Its barrier on the bare face is 1.50 eV. Made ten times faster both ways, it raises the growth a few cycles later from 8.2e-07 to 8.2e-06, the most of 10 tried that pile up no residue. Over the last 20 of 200 more cycles the mean growth is 8.2e-06 with that haste, and 8.2e-07 without."}}, "optB88-vdW": {"outcomes": {"50 to 650 °C": "no growth of NiSi2"}, "°C": [100, 150, 200, 250, 300, 350, 400], "Ni in a cycle": [0, 0, 0, 0, 0, 0, 0], "Si in a cycle": [0, 0, 0.0092, 0, 0, 0, 0], "Ni from the precursor alone": [0, 0, 0, 0, 0, 0, 0], "at_400_°C_where_the_cycles_give_no_growth": {"left_on_each_nm2": {"Si*": 16}, "most_limiting_step": "Ni(PF3)4* → Ni(PF3)3* + PF3*, in the dose and purge of Ni(PF3)4. Its barrier on the bare face is 1.22 eV. Made ten times faster both ways, it raises the growth a few cycles later from 0.00069 to 0.0069, the most of 9 tried that pile up no residue. Over the last 20 of 200 more cycles the mean growth is 0.0069 with that haste, and 0.00069 without."}}, "RPBE": {"outcomes": {"50 to 650 °C": "no growth of NiSi2"}, "°C": [100, 150, 200, 250, 300, 350, 400], "Ni in a cycle": [0, 0, 0, 0, 0, 0, 0], "Si in a cycle": [0, 0, 0, 0, 0, 0, 0], "Ni from the precursor alone": [0, 0, 0, 0, 0, 0, 0], "still_changing_in_the_last_cycle": "525 and 650 °C", "at_400_°C_where_the_cycles_give_no_growth": {"left_on_each_nm2": {"Si*": 1.5}, "most_limiting_step": "SiH4* → SiH3* + H*, in the dose and purge of SiH4. Its barrier on the bare face is 0.96 eV. Made ten times faster both ways, it raises the growth a few cycles later from 5e-07 to 5.4e-06, the most of 4 tried that pile up no residue. Over the last 20 of 200 more cycles the mean growth is 8.9e-06 with that haste, and 6.4e-07 without."}}, "rev-vdW-DF2, if every adsorbate crowds every other": {"50 to 650 °C": "no growth of NiSi2"}}, "one_simulated_cycle": {"about": "Cycle 100 of rev-vdW-DF2's simulation at 400 °C, on each nm². Only the largest amounts are given.", "doses": [{"dose": "Ni(PF3)4", "gases_given_off_less_taken_up": {}, "left_after_its_purge": {"Si*": 16}, "change_in_solids": {}}, {"dose": "SiH4", "gases_given_off_less_taken_up": {}, "left_after_its_purge": {"Si*": 16}, "change_in_solids": {}}]}, "simulated_window_up_to_400_°C": {"rev-vdW-DF2": "none", "r²SCAN+rVV10": "none", "optB88-vdW": "none", "RPBE": "none", "agreement": "No functional has one.", "rev-vdW-DF2, if every adsorbate crowds every other": "none"}}